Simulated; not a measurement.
{"formula": "CaGe(SO4)3", "space_group": "R3c", "property": "electric field gradients and quadrupole couplings", "method": {"name": "r²SCAN", "program": "dft", "known_error": "In our tests on 74 crystals, 83 quadrupole couplings of various elements lay typically 10% from the measured ones, and within 25% four times in five, though small ones can be far off."}, "notes": ["The gradients are for atoms at rest. Vzz is the tensor's principal value of largest size. A coupling is the size of eQVzz/h, for the isotope's tabulated quadrupole moment Q (Stone, IAEA, INDC(NDS)-0833, 2021). A site's number counts its element's sites in the structure's order.", "The remaining notes are on the crystal's structure and ground state.", "The gap in r²SCAN is typically 20 to 30% too narrow, by our tests."], "caution": "The crystal's structure or ground state is in some doubt; see the notes after the results.", "structure": {"cell": {"a": 8.476, "c": 21.963}, "sites": [["Ca", "6a", 0, 0, -0.001], ["Ge", "6a", 0, 0, 0.2189], ["S", "18b", 0.0976, 0.3621, 0.2888], ["O", "18b", 0.0347, 0.2869, 0.9809], ["O", "18b", 0.1233, 0.2034, 0.2712], ["O", "18b", 0.1349, 0.482, 0.238], ["O", "18b", 0.2439, 0.4512, 0.3381]], "relaxed_in": "r²SCAN", "starting_structure": "a calculated one from the Materials Project"}, "values": {"sites": {"Ca": {"Vzz_1e21_V_per_m2": 2.42, "asymmetry": 0.0, "isotope": "43Ca", "quadrupole_coupling_size_MHz": 2.39, "highest_NQR_line_MHz": 0.511}, "Ge": {"Vzz_1e21_V_per_m2": -0.86, "asymmetry": 0.0, "isotope": "73Ge", "quadrupole_coupling_size_MHz": 4.09, "highest_NQR_line_MHz": 0.682}, "S": {"Vzz_1e21_V_per_m2": -4.69, "asymmetry": 0.28, "isotope": "33S", "quadrupole_coupling_size_MHz": 7.87, "highest_NQR_line_MHz": 3.98}, "O1": {"Vzz_1e21_V_per_m2": 13.0, "asymmetry": 0.13, "Vzz_axis": "towards a neighbouring S", "isotope": "17O", "quadrupole_coupling_size_MHz": 8.04, "highest_NQR_line_MHz": 2.41}, "O2": {"Vzz_1e21_V_per_m2": 16.4, "asymmetry": 0.44, "Vzz_axis": "at 15° to its shortest bond (to S)", "isotope": "17O", "quadrupole_coupling_size_MHz": 10.2, "highest_NQR_line_MHz": 2.94}, "O3": {"Vzz_1e21_V_per_m2": 12.8, "asymmetry": 0.12, "Vzz_axis": "towards a neighbouring S", "isotope": "17O", "quadrupole_coupling_size_MHz": 7.94, "highest_NQR_line_MHz": 2.37}, "O4": {"Vzz_1e21_V_per_m2": 16.6, "asymmetry": 0.42, "Vzz_axis": "at 14° to its shortest bond (to S)", "isotope": "17O", "quadrupole_coupling_size_MHz": 10.3, "highest_NQR_line_MHz": 2.99}}}, "ground_state": {"method": "r²SCAN", "program": "dft", "energy_above_hull_meV_per_atom": 4, "magnetic_order": "none"}, "notes_on_the_results": {"notes": ["By Löwdin's projections, O1's p orbital along the axis of Vzz holds 1.45 electrons, and the two across it 1.77 each on average; O2's p orbital along the axis of Vzz holds 1.40 electrons, and the two across it 1.80 each on average; O4's p orbital along the axis of Vzz holds 1.40 electrons, and the two across it 1.80 each on average. These counts move charge from anions to cations, so they compare only between sites with like neighbours, and to about 0.03 electron. In our tests such counts followed large changes of a gradient, but not always those of about 10%.", "The remaining notes are on the crystal's structure and ground state.", "The crystal's relaxation moved far from the starting structure."]}, "run_times": {"this_property": ["r²SCAN single point with electric field gradients (34 atoms, 108 k-points): 13 s on 16 vCPUs (AMD EPYC).", "r²SCAN single point (34 atoms, 108 k-points): 18 s on 16 vCPUs (AMD EPYC).", "Together these used 8.3 vCPU-minutes."]}}